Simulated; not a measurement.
{"formula": "NdTe", "space_group": "Fm-3m", "property": "Bader charges", "method": {"name": "r²SCAN+rVV10, with Bader's analysis of the density", "program": "our DFT code", "known_error": "In our tests on ten compounds of lanthanides with 4f in the core, our DFT code's charge on the lanthanide was 0.03 to 0.08 e higher than VASP's, and no other element's differed by more."}, "notes": ["A Bader charge is not an oxidation state: in a salt it's usually smaller, and in an alloy it also counts how the atoms share the space.", "Our own script averages the atoms' charges, and gives any maximum of the density on a bond between two like atoms of a non-metal or metalloid to those atoms.", "Electrons between the atoms, as in an electride, count as an atom's unless the density has a maximum there.", "The values leave out spin–orbit coupling.", "The remaining notes are on the crystal's structure and ground state.", "Only estimates put some other structures of this formula higher, so one may still be lower. They rest partly on a stored DFT result in VASP's r²SCAN+rVV10, shifted by a fit to the scale of our DFT code's r²SCAN+rVV10, and partly on a structure that a learned potential relaxed, and DFT didn't.", "Nd is calculated as trivalent, with its 4f electrons held in the core, so their moment and levels are left out. Its PAW file is pslibrary's, regenerated with an added f projector that was set by agreement with VASP.", "The ground state's values with spin–orbit coupling are our DFT code's without it, plus the changes that VASP finds in r²SCAN, since our DFT code can't add it with our PAW files that hold 4f electrons in the core."], "values": {"mean_charges_e": {"Nd": 1.5, "Te": -1.5}, "mean_basin_volumes_Å3": {"Nd": 22.4, "Te": 41.0}}, "structure": {"cell": {"a": 6.328}, "sites": [["Nd", "4a", 0, 0, 0], ["Te", "4b", 0.5, 0.5, 0.5]], "relaxed_in": "r²SCAN+rVV10", "starting_structure": "a measured one from the Crystallography Open Database"}, "ground_state": {"method": "r²SCAN+rVV10", "program": "our DFT code", "energy_above_hull_meV_per_atom": 0, "magnetic_order_without_4f_moments": "none"}, "run_times": {"this_property": ["Our DFT code, r²SCAN+rVV10 single point with Bader charges (2 atoms, 15×15×15 k-mesh): 7 s on 4 vCPUs (AMD EPYC)."]}}